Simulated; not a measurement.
{"material": "amorphous Ca₀.₈Si₀.₂O₁.₂ on GaN", "family": "amorphous insulators on GaN and silicon carbide", "design": {"channel": "GaN", "host": "Ca", "guest": "Si", "share": 0.2, "nitrogen": 0}, "what": "one cell of amorphous Ca₀.₈Si₀.₂O₁.₂", "formula": "Ca40O60Si10", "method": "Quenched from the melt with the learned potential PET-MAD, which also gave the vibrations, and relaxed with its cell in r²SCAN (our DFT code). The gap with vibrations is from one snapshot, so its difference from the gap at rest is noisy. A gap is at Γ. It passes over one filled level for every 20 anions, and up to as many empty ones that are spread over fewer than ten atoms. Our DFT code is version 0.2.0, and VASP is version 6.6.1, in our patched build r10. PET-MAD gives forces in two ways, as the gradient of its energy and by a quicker direct prediction, which needn't agree with it. This cell was quenched with the gradient, and the glasses in the method's own check against measurements with the direct forces. The optical permittivity is from r²SCAN in VASP.", "check_against_measurements": {"summary": "Barriers for holes were compared with 18 photoemission values from three groups, mostly of simple oxides on GaN. A change of insulator within one group's values was 0.63 eV off, against 1.03 eV for predicting no change, but among the metal oxides alone it was hardly better than predicting no change. Barriers for electrons failed the same check (1.6 eV off, no better than no change), and oxynitrides, the interface's own dipole and the other properties are unchecked.", "properties": {"barrier for holes": {"bar": "missed, with an error in a change of 0.63 eV, where 0.5 was allowed and predicting no change gives 1.03", "least_change_taken_as_resolved": "0.65 eV"}}, "failed": {"barrier for electrons": "an error in a change of 1.63 eV, against a bar of 0.50 and 1.60 for predicting no change"}}, "known_limit": "Against 12 measured cases on GaN and SiC, ten of this method's conduction edges were within about 0.8 eV, as often high as low. MgO's was about 3 eV too low, and that of an oxide of Al and Ti 1.5 eV too high. So a change in the barrier for electrons between insulators was no better than predicting none.", "caveats": ["By our own rule, a cell is partly crystallised if its cations' strongest Bragg peak is over half a perfect crystal's. Glassy ones have 0.15 to 0.4 of it, and some lie between.", "The hybrid's gaps of these glasses can miss those of real films by about 2 eV either way. Silica's is 9.9 eV against a measured 8.9 (Afanas'ev and Stesmans, 2000), and MgO's barriers on GaN are 2.3 eV for holes and 0.1 for electrons, against a measured 1.2 and 2.8 (Supardan and colleagues, 2019)."], "quench_ps": 14.1, "partly_crystallised": false, "density_g_cm3": 2.83, "optical_permittivity_zz": 2.942, "gap_ev": {"r2scan": 3.541, "hse06": 4.516, "dielectric_dependent_pbe0": 6.036, "dielectric_dependent_pbe0_with_vibrations": 5.795}, "cations": {"Ca": {"anions_around": 5.45, "median_bond_angstrom": 2.35}, "Si": {"anions_around": 4.0, "median_bond_angstrom": 1.632}}, "largest_force_left_ev_angstrom": 0.06, "structure_from_learned_potential": {"lattice_angstrom": [[11.908, 0.0, 0.0], [0.0, 11.908, 0.0], [0.0, 0.0, 11.908]], "sites_fractional": [["Ca", 0.0771, 0.3481, 0.9859], ["O", 0.1022, 0.4501, 0.8283], ["Si", 0.6144, 0.7162, 0.5467], ["Ca", 0.4695, 0.5468, 0.0109], ["Ca", 0.0123, 0.1078, 0.8111], ["Ca", 0.17, 0.8759, 0.7246], ["O", 0.4323, 0.2998, 0.7727], ["Ca", 0.6427, 0.122, 0.6354], ["Ca", 0.7132, 0.9924, 0.4025], ["O", 0.9687, 0.3315, 0.187], ["Ca", 0.59, 0.5212, 0.7953], ["O", 0.3848, 0.5858, 0.8458], ["Si", 0.8759, 0.8294, 0.8595], ["Ca", 0.0205, 0.6902, 0.2835], ["Ca", 0.3135, 0.6762, 0.42], ["Ca", 0.6324, 0.035, 0.9055], ["O", 0.548, 0.5666, 0.2882], ["Si", 0.0798, 0.8667, 0.4769], ["Ca", 0.4252, 0.0026, 0.1134], ["O", 0.9461, 0.4997, 0.5808], ["O", 0.7598, 0.4022, 0.3778], ["O", 0.0383, 0.0626, 0.1826], ["O", 0.5511, 0.3786, 0.9425], ["Ca", 0.9541, 0.4152, 0.3994], ["O", 0.1028, 0.9185, 0.3475], ["O", 0.7454, 0.0559, 0.0607], ["Ca", 0.334, 0.7638, 0.9188], ["O", 0.9787, 0.7745, 0.4667], ["O", 0.39, 0.6974, 0.0983], ["O", 0.0938, 0.2703, 0.42], ["O", 0.5511, 0.9935, 0.7356], ["O", 0.6232, 0.9486, 0.209], ["O", 0.889, 0.7558, 0.743], ["Si", 0.6632, 0.0755, 0.1704], ["Ca", 0.5802, 0.8053, 0.8321], ["Ca", 0.6746, 0.3159, 0.2413], ["O", 0.0488, 0.9621, 0.5686], ["Si", 0.4546, 0.4677, 0.2841], ["O", 0.1902, 0.6916, 0.1988], ["O", 0.6353, 0.2126, 0.8301], ["Ca", 0.8939, 0.1674, 0.1152], ["O", 0.5589, 0.0518, 0.4739], ["Si", 0.4447, 0.3359, 0.6393], ["O", 0.9099, 0.5414, 0.2446], ["Ca", 0.079, 0.8702, 0.0158], ["Ca", 0.2146, 0.4981, 0.2055], ["Si", 0.2962, 0.7705, 0.1666], ["O", 0.2604, 0.8793, 0.0919], ["Ca", 0.3827, 0.0204, 0.8232], ["O", 0.8015, 0.0559, 0.5686], ["Ca", 0.788, 0.8633, 0.0978], ["O", 0.7831, 0.4695, 0.7944], ["O", 0.4812, 0.9173, 0.9592], ["Ca", 0.3965, 0.6607, 0.6694], ["O", 0.1961, 0.053, 0.7806], ["O", 0.9029, 0.9986, 0.3544], ["Ca", 0.9554, 0.1321, 0.5018], ["O", 0.9663, 0.9324, 0.8622], ["O", 0.4099, 0.4455, 0.1578], ["O", 0.5568, 0.1552, 0.1452], ["O", 0.6125, 0.6423, 0.9355], ["O", 0.1504, 0.7604, 0.8826], ["O", 0.32, 0.0489, 0.5127], ["Ca", 0.2848, 0.9747, 0.3518], ["O", 0.2089, 0.3296, 0.1168], ["O", 0.75, 0.8772, 0.8837], ["O", 0.9747, 0.5033, 0.0386], ["Si", 0.9089, 0.4471, 0.1454], ["O", 0.9046, 0.7475, 0.968], ["Ca", 0.8572, 0.8837, 0.5934], ["Ca", 0.4599, 0.9303, 0.5776], ["Ca", 0.6125, 0.4292, 0.4857], ["Ca", 0.7389, 0.5858, 0.3154], ["O", 0.9639, 0.8565, 0.1842], ["O", 0.5401, 0.2702, 0.5711], ["Ca", 0.77, 0.6095, 0.0177], ["Ca", 0.2722, 0.4606, 0.7594], ["O", 0.3418, 0.5002, 0.3546], ["Ca", 0.1985, 0.1509, 0.613], ["O", 0.3641, 0.814, 0.2797], ["Ca", 0.9614, 0.3779, 0.7212], ["O", 0.319, 0.3098, 0.5936], ["O", 0.4436, 0.1708, 0.9456], ["O", 0.359, 0.836, 0.7405], ["Ca", 0.4399, 0.1763, 0.4231], ["Ca", 0.0786, 0.625, 0.5516], ["O", 0.1934, 0.8004, 0.5111], ["Ca", 0.8083, 0.5983, 0.6579], ["O", 0.1099, 0.5475, 0.3802], ["O", 0.9312, 0.2359, 0.9358], ["Si", 0.5167, 0.2635, 0.8776], ["O", 0.3263, 0.1233, 0.2461], ["O", 0.4809, 0.4674, 0.6385], ["Si", 0.9949, 0.9626, 0.2649], ["O", 0.7788, 0.4199, 0.1029], ["Ca", 0.7625, 0.3327, 0.92], ["O", 0.4832, 0.7326, 0.506], ["O", 0.6069, 0.6872, 0.6829], ["O", 0.7435, 0.1419, 0.2584], ["Ca", 0.3888, 0.2612, 0.1192], ["Ca", 0.5464, 0.7523, 0.2098], ["Ca", 0.145, 0.2117, 0.2479], ["O", 0.5072, 0.3509, 0.3343], ["O", 0.2483, 0.5654, 0.599], ["O", 0.6882, 0.8269, 0.5183], ["Ca", 0.0356, 0.6164, 0.8922], ["O", 0.0191, 0.2128, 0.6611], ["O", 0.722, 0.7086, 0.1713], ["O", 0.6842, 0.6074, 0.4998], ["Ca", 0.2165, 0.4158, 0.4747]]}, "structure_after_r2scan": {"lattice_angstrom": [[11.825, -0.04, 0.18], [-0.04, 11.859, -0.002], [0.18, -0.002, 11.903]], "sites_fractional": [["Ca", 0.0742, 0.349, 0.9896], ["O", 0.0985, 0.4523, 0.8332], ["Si", 0.619, 0.716, 0.5397], ["Ca", 0.4733, 0.5569, 0.0167], ["Ca", 0.0182, 0.1055, 0.8091], ["Ca", 0.1691, 0.8699, 0.7337], ["O", 0.4415, 0.3121, 0.7756], ["Ca", 0.6397, 0.1359, 0.6225], ["Ca", 0.7248, 0.9975, 0.3975], ["O", 0.9607, 0.3231, 0.1706], ["Ca", 0.5798, 0.5159, 0.7951], ["O", 0.3892, 0.5866, 0.8499], ["Si", 0.8939, 0.8243, 0.8454], ["Ca", 0.0215, 0.6929, 0.2966], ["Ca", 0.2968, 0.6665, 0.4351], ["Ca", 0.6507, 0.0305, 0.8836], ["O", 0.5411, 0.5597, 0.3086], ["Si", 0.0722, 0.8709, 0.4869], ["Ca", 0.4216, 0.0174, 0.0901], ["O", 0.9447, 0.4925, 0.5882], ["O", 0.7549, 0.3935, 0.3821], ["O", 0.0527, 0.0489, 0.1717], ["O", 0.5454, 0.3756, 0.9568], ["Ca", 0.9458, 0.4201, 0.4088], ["O", 0.1022, 0.9116, 0.3518], ["O", 0.7497, 0.0329, 0.0478], ["Ca", 0.3433, 0.7667, 0.9223], ["O", 0.9665, 0.7827, 0.4783], ["O", 0.4014, 0.7099, 0.1043], ["O", 0.0856, 0.2816, 0.4115], ["O", 0.5571, 0.9989, 0.7204], ["O", 0.6281, 0.9389, 0.2119], ["O", 0.935, 0.7359, 0.7428], ["Si", 0.6669, 0.0617, 0.159], ["Ca", 0.5867, 0.8051, 0.8172], ["Ca", 0.6786, 0.3009, 0.2458], ["O", 0.0454, 0.9735, 0.5728], ["Si", 0.4454, 0.4646, 0.2882], ["O", 0.1845, 0.6882, 0.1841], ["O", 0.6337, 0.2141, 0.8349], ["Ca", 0.9003, 0.15, 0.1056], ["O", 0.5673, 0.0615, 0.462], ["Si", 0.4381, 0.342, 0.64], ["O", 0.9205, 0.5337, 0.2487], ["Ca", 0.0864, 0.872, 0.0296], ["Ca", 0.2072, 0.4965, 0.2174], ["Si", 0.2959, 0.7692, 0.1723], ["O", 0.2666, 0.8862, 0.1067], ["Ca", 0.3904, 0.0193, 0.8129], ["O", 0.8013, 0.0665, 0.5671], ["Ca", 0.7867, 0.8474, 0.1089], ["O", 0.7781, 0.4702, 0.8058], ["O", 0.4921, 0.9226, 0.945], ["Ca", 0.3977, 0.6621, 0.6704], ["O", 0.203, 0.0502, 0.7795], ["O", 0.9162, 0.0208, 0.3537], ["Ca", 0.9611, 0.1411, 0.5049], ["O", 0.9855, 0.9257, 0.8613], ["O", 0.3986, 0.4624, 0.1625], ["O", 0.5647, 0.1461, 0.1331], ["O", 0.614, 0.6473, 0.9217], ["O", 0.1592, 0.7609, 0.8986], ["O", 0.3246, 0.0468, 0.503], ["Ca", 0.2841, 0.9742, 0.3409], ["O", 0.2076, 0.3331, 0.1173], ["O", 0.7724, 0.8776, 0.8115], ["O", 0.961, 0.5032, 0.033], ["Si", 0.9041, 0.4447, 0.1451], ["O", 0.8887, 0.7523, 0.9634], ["Ca", 0.8418, 0.8947, 0.6117], ["Ca", 0.4713, 0.9313, 0.5635], ["Ca", 0.5989, 0.4421, 0.4752], ["Ca", 0.7365, 0.5714, 0.3006], ["O", 0.957, 0.8529, 0.1967], ["O", 0.5285, 0.2776, 0.5615], ["Ca", 0.766, 0.6013, 0.0038], ["Ca", 0.2699, 0.464, 0.7661], ["O", 0.3336, 0.485, 0.3687], ["Ca", 0.2047, 0.1428, 0.6153], ["O", 0.3488, 0.7989, 0.2955], ["Ca", 0.959, 0.3747, 0.7333], ["O", 0.3079, 0.3154, 0.6107], ["O", 0.4309, 0.1732, 0.9463], ["O", 0.3654, 0.8356, 0.7413], ["Ca", 0.4392, 0.1765, 0.4126], ["Ca", 0.0662, 0.636, 0.5746], ["O", 0.1811, 0.8014, 0.5274], ["Ca", 0.8069, 0.5958, 0.6626], ["O", 0.1128, 0.564, 0.3967], ["O", 0.9286, 0.2335, 0.93], ["Si", 0.5132, 0.2645, 0.8832], ["O", 0.3268, 0.1297, 0.2417], ["O", 0.4737, 0.4745, 0.6342], ["Si", 0.0008, 0.9621, 0.2672], ["O", 0.7684, 0.4268, 0.1167], ["Ca", 0.7567, 0.3313, 0.9302], ["O", 0.487, 0.7289, 0.5011], ["O", 0.612, 0.6802, 0.6749], ["O", 0.7521, 0.1297, 0.2402], ["Ca", 0.394, 0.2737, 0.1221], ["Ca", 0.5405, 0.7516, 0.2392], ["Ca", 0.1434, 0.2114, 0.2442], ["O", 0.501, 0.3418, 0.315], ["O", 0.2396, 0.5731, 0.612], ["O", 0.6832, 0.8358, 0.519], ["Ca", 0.0374, 0.6202, 0.8951], ["O", 0.0297, 0.2172, 0.6632], ["O", 0.7073, 0.6936, 0.1654], ["O", 0.6959, 0.6135, 0.4877], ["Ca", 0.1977, 0.4169, 0.4933]]}, "run_times": ["r²SCAN and HSE06 on the channel's crystal in our DFT code (4 atoms): 11 s on 16 vCPUs (Intel Xeon).", "melt and quench of the insulator on the channel with PET-MAD, 10 runs (298 atoms): 1,369 to 2,965 s each on 16 vCPUs (AMD EPYC).", "r²SCAN relaxation of the stack in our DFT code, 10 runs (388 atoms): 345 to 1,219 s each on 16 vCPUs (Intel Xeon).", "melt, quench and vibrations of the glass with PET-MAD, on its energy's gradient, 6 runs (110 atoms): 2,086 to 2,393 s each on 4 vCPUs (Intel Xeon).", "r²SCAN relaxation of the glass in our DFT code, 6 runs (110 atoms): 94 to 356 s each on 16 vCPUs (AMD EPYC, Intel Xeon).", "levels of the glass in our DFT code, once with HSE06 and twice with dielectric-dependent PBE0, 6 runs (110 atoms): 266 to 454 s each on 16 vCPUs (AMD EPYC, Intel Xeon)."]}